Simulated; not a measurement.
{"film": "amorphous In–Ga–Zn oxide (In:Ga:Zn = 3:1:1)", "defect": "one added H", "method": "Plane-wave PAW DFT in VASP 6.6.1, with the potentials In_d, Ga_d_GW, Zn, O and H, at 450 eV, in a periodic amorphous cell of about 72 metal atoms, made self-consistent at the one k-point (¼, ¼, ¼). Each run begins with a rough one in PBEsol, which in a charged cell gives a BRMIX warning, as it starts from neutral atoms. Every run is a single point at a structure that r²SCAN relaxed in our DFT code, in a cell that a learned potential had quenched. A defect's structure is a minimum from a search about one site. It needn't be the lowest there, nor its charge the stable one. The cell has one defect for about 100 O, and a uniform background cancels any charge. Its O are matched to the perfect film's by the least movement, which also names any vacant site, and a distance from the defect is from the nearest of that site and its H. r²SCAN and LAK are meta-GGAs, and HSE06 is a screened hybrid. A quadrupole coupling, as NMR sees it, is C_Q = eQV_zz/h, where V_zz is the largest principal value in size of the electric field gradient at the nucleus, with the atoms at rest and no spin. η is that tensor's asymmetry, from 0 to 1, and near 1 the sign of C_Q means little. Q is 2.85783 for ²H, −25.58 for ¹⁷O, 772 for ¹¹⁵In, 107 for ⁷¹Ga and 122 for ⁶⁷Zn, in mb (Pyykkö, Mol. Phys. 116, 1328, 2018), the last good to 8%. The cores are frozen, so their polarisation is left out. The atoms described are any H, any hydroxyl's O, the nearest metal to any H on metal and, where electrons are trapped, the nearby metal or pair of metals whose spheres gain most s electrons in r²SCAN. Beside an H, those must also match the metals that hold the electrons in our DFT code. If that leaves no O or no metal, the most changed one is added, which is that within 4 Å whose 1s level the defect moves most, up or down. In, Ga and Zn count as bonded to O within 2.65, 2.35 and 2.5 Å, and to H within 2.45, 2.2 and 2.25, and H to O within 1.3.", "film's_making": "The film is modelled by 8 cubic, periodic and stoichiometric cells of 168 atoms, with no surface and no hydrogen of their own. A learned potential cooled each from a melt, at 10 K/ps from 1,900 to 700 K, at no pressure. r²SCAN relaxed the cells to zero pressure, though a cube keeps a shear stress of about 1 GPa, and aged them: it put a vacancy (neutral, and +2) or a proton at each O, or a hydride beside each metal atom, relaxed, undid that and relaxed again, and kept any form that was over 0.04 eV lower with no O–O or metal–metal bond. A wider search can still find lower ones. A sputtered or ALD film isn't made so, and its structure may differ.", "known_errors": "Against PySCF's r²SCAN with all electrons in 11 small molecules, the gradients at In, Ga and Zn were on average 10 to 12% too small with the usual potentials, and 2 to 4% with semicore ones, which free the next s and p shells. With either they were about 4% too small at O, and 3% too large at H. In four cells of amorphous InGaZnO₄, semicore potentials raised In's by 10%, Ga's by 9% and Zn's by 4%. No value here is corrected for that. In five defects' cells with the usual potentials, a cutoff of 600 eV or four k-points moved an element's in r²SCAN by under 1% on average. No larger cell was tried, and no second code has repeated a film.", "lab_check": "Against seven measured couplings of Zn, Ga and O in crystalline oxides and hydroxides, r²SCAN's median miss was 20%, which misses our bar of 15%, LAK's 20% and HSE06's 18%. r²SCAN's were 20 to 26% too small at three Ga, 43% at the one Zn, and up to 17% too large at three O. With semicore potentials, which we tried afterwards, its median miss was 18%. We found none at In or H, or in a film.", "series": "Quadrupole couplings: added H atoms in amorphous In–Ga–Zn oxide (In:Ga:Zn = 3:1:1)", "cell": {"name": "cell 3, site 154", "atoms_with_no_defect": "In42 Ga14 Zn14 O98", "side_Å": 13.0, "film's_density_g/cm³": 6.27}, "charge": "−1", "hydrogen_is": "a hydroxyl", "atoms_within_4_Å_of_the_defect_or_described_below,_by_their_numbers_in_this_cell,_xyz_in_Å": "H 168: 0.00 0.00 0.00; O 120: -0.73 0.64 0.03; In 24: -1.58 0.43 -1.99; In 13: 0.23 2.39 1.03; O 90: 0.30 1.02 -2.78; O 79: 1.35 1.33 2.37; O 85: 1.41 -1.83 -1.97; O 119: -1.38 -2.68 0.40; O 127: 1.88 2.48 -0.44; In 28: -2.68 -1.23 1.26; O 150: 1.09 -1.45 2.70; O 154: -3.06 -0.87 -0.85; Ga 43: 0.28 0.12 3.31; O 75: -1.20 -1.75 -3.06; Zn 63: 2.68 -2.50 -0.75; In 3: 1.57 -0.42 -3.42; O 142: -1.52 2.73 2.24; In 31: -2.19 -2.79 -1.52; Zn 64: -1.90 0.92 3.29; O 74: -0.33 3.94 -0.27", "about_this_form": ["Its H is bonded as at charge +1, and metals nearby trap the two further electrons. Except in Ga-rich films with no In, such forms nearly always lie over their site's form at +1 in HSE06, even with the Fermi level at the conduction edge."], "nuclei": [{"nucleus": "²H of atom 168", "is": "a hydroxyl's H", "neighbours_(and_how_many_O_each_metal_has)": "nearest O at 0.970 and 2.98 Å; its O has In at 2.20 Å (6 O), In at 2.24 Å (6 O)", "C_Q_MHz": {"r²SCAN": 0.295, "LAK": 0.296, "HSE06": 0.297}, "η": {"r²SCAN": 0.07, "LAK": 0.07, "HSE06": 0.07}}, {"nucleus": "¹⁷O of atom 120", "is": "a hydroxyl's O", "neighbours_(and_how_many_O_each_metal_has)": "In at 2.20 Å (6 O), In at 2.24 Å (6 O); H at 0.970 Å", "from_the_defect_Å": 0.97, "in_the_perfect_film": "In at 2.08 Å (5 O), In at 2.11 Å (6 O), In at 2.16 Å (5 O)", "moved_from_there_Å": 0.3, "in_the_perfect_film_in_r²SCAN": {"C_Q_MHz": 5.25, "η": 0.28}, "C_Q_MHz": {"r²SCAN": -6.53, "LAK": -6.83, "HSE06": -6.46}, "η": {"r²SCAN": 0.87, "LAK": 0.77, "HSE06": 0.93}}, {"nucleus": "⁷¹Ga of atom 43", "is": "a metal with a share of the trapped electrons", "neighbours": "O at 1.87, 1.87 and 1.92 Å; nearest metal Zn at 2.33 Å", "from_the_defect_Å": 3.32, "in_the_perfect_film": "O at 1.82, 1.82, 1.84 and 1.87 Å; nearest metal Zn at 2.90 Å", "moved_from_there_Å": 0.3, "s_electrons_gained_in_r²SCAN": 0.12, "in_the_perfect_film_in_r²SCAN": {"C_Q_MHz": -11.5, "η": 0.55}, "C_Q_MHz": {"r²SCAN": -25.1, "LAK": -26.5, "HSE06": -26.6}, "η": {"r²SCAN": 0.44, "LAK": 0.41, "HSE06": 0.42}}, {"nucleus": "⁶⁷Zn of atom 64", "is": "a metal with a share of the trapped electrons", "neighbours": "O at 1.97, 1.98 and 2.12 Å; nearest metal Ga at 2.33 Å", "from_the_defect_Å": 3.91, "in_the_perfect_film": "O at 1.88, 1.94, 1.96 and 2.02 Å; nearest metal Ga at 2.90 Å", "moved_from_there_Å": 0.36, "s_electrons_gained_in_r²SCAN": 0.08, "in_the_perfect_film_in_r²SCAN": {"C_Q_MHz": 20.3, "η": 0.83}, "C_Q_MHz": {"r²SCAN": 22.4, "LAK": 23.2, "HSE06": 23.7}, "η": {"r²SCAN": 0.85, "LAK": 0.88, "HSE06": 0.92}}], "other_atoms_within_4_Å": {"columns": "the atom (and its neighbours), its distance from the defect in Å, C_Q in MHz in the perfect film in r²SCAN, the same here in r²SCAN, LAK and HSE06, and η here in r²SCAN", "rows": ["In 24 (6 O) 2.58 323 304 300 320 0.58", "In 13 (6 O, was 5 O) 2.62 -163 -270 -270 -285 0.89", "O 90 (In3) 2.98 5.03 5.16 4.72 5.42 0.21", "O 79 (In2Ga) 3.03 5.94 5.39 4.91 5.64 0.10", "O 85 (InZn2) 3.03 5.00 4.70 4.38 4.89 0.78", "O 119 (In3, was In3Zn) 3.04 3.26 4.41 3.95 4.77 0.82", "O 127 (InGa2) 3.15 4.92 4.63 4.30 4.84 0.62", "In 28 (5 O) 3.21 -192 331 327 348 0.20", "O 150 (Ga2Zn) 3.25 4.56 4.73 4.39 4.87 0.88", "O 154 (In4) 3.29 -1.92 1.85 1.73 1.90 0.89", "O 75 (In3Zn) 3.73 -1.91 -1.59 -1.52 -1.67 0.40", "Zn 63 (4 O) 3.74 32.1 32.7 33.5 33.3 0.40", "In 3 (4 O) 3.79 221 200 197 212 0.40", "O 142 (In3Zn) 3.85 -2.11 2.54 2.43 2.78 0.72", "In 31 (6 O) 3.87 -241 -199 -197 -210 0.89", "O 74 (In2GaZn) 3.97 1.90 -1.86 -1.74 -2.02 0.98"]}, "run_times": ["r²SCAN ground state, with core levels and field gradients, in VASP, 2 runs (168 to 169 atoms): 531 to 611 s each on 16 vCPUs (Intel Xeon).", "LAK ground state, with core levels and field gradients, in VASP (169 atoms): 664 s on 16 vCPUs (Intel Xeon).", "HSE06 ground state, with core levels and field gradients, in VASP (169 atoms): 2,670 s on 16 vCPUs (Intel Xeon)."]}